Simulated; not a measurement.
{"fragment": "CH3C(O)CHC(O)CHO", "formula": "C5H5O3", "face": "Cu(111)", "about": "Part of a network of reactions for the thermal atomic layer deposition of Cu on itself. The slab was cut from the crystal at rev-vdW-DF2's lattice (a = 3.608 Å), and is 6.2 Å thick, with its lowest 50% of atoms held. In rev-vdW-DF2's tests of this slab with Cl, CO and an adatom, a finer k-mesh than the energies' moved an energy of adsorption by up to 0.02 eV (1.4%), a wider cell (where the site was the same) by 0.03 eV (2.2%), and more held layers by 0.04 eV (3.0%), where the percentages are of those energies' mean size.", "method": "Plane-wave PAW DFT. rev-vdW-DF2 made the structures and vibrations, from starts that learned potentials proposed, and r²SCAN+rVV10, optB88-vdW and RPBE are single points on those structures. optB88-vdW is close kin to rev-vdW-DF2, so their agreement shows little, and RPBE has no dispersion, so it binds large fragments too weakly. A star marks what is adsorbed. Each fragment is alone in its cell on a clean face, where a film that grows is crowded and rough. Energies are electronic, with no zero-point energy unless they say so. The slab is Cu64, with its lowest 32 atoms held, in a cell of 0.90 nm² by 25 Å, with a dipole correction. Its k-mesh is 2×2 shifted for structures and 4×4 shifted for energies, which are extrapolated from a Gaussian smearing of 0.2 eV. Each energy had a search for lower electronic states. rev-vdW-DF2's also tested for a magnet, and the other methods have spin only where it found one. Free molecules and solids were relaxed in rev-vdW-DF2 too, in cells and meshes of their own, and each method has one cutoff for them and the slab. Atoms count as bonded within 1.22 times the sum of their covalent radii plus 0.1 Å, and hollows of different stacking aren't told apart. Wavenumbers are with the slab held still, so by the reduced mass the stretch of a bond to one of its atoms is too low, by up to about half where that atom is much the lighter.", "search": "The learned potential PET-MAD relaxed 112 starts, which were made by docking it at random sites. It then tried 96 changes to the lowest. Another learned potential relaxed 144 more starts. DFT relaxed 5 of the proposed structures.", "known_errors": ["Against 9 binding energies of H, O and small molecules on Ru, Rh and Ir, derived from measurements, the mean absolute error was 0.33 eV (29% of the mean size) in rev-vdW-DF2, 0.49 (43%) in r²SCAN+rVV10, 0.33 (29%) in optB88-vdW and 0.29 (25%) in RPBE. In rev-vdW-DF2, all of them were too strong. RPBE's error is mostly that of NH₃ and two alkanes, which it binds too weakly or not at all. In rev-vdW-DF2, 7 differences between them of over 0.2 eV (0.61 on average) were 25% off, and 100% had the right sign. So rev-vdW-DF2 missed our pass mark (0.2 eV and 25%, with differences under 50% off and 85% right in sign). Trends between faces are barely tested. No measured case had a halogen, a precursor or a large ligand, or was on Mo or a compound.", "A random 75 early fragments were searched again, about three times as hard and from another seed. In rev-vdW-DF2 that found a state over 0.1 eV lower (3% of a mean formation energy) in 6 of them, by at most 0.8 eV. The larger ones among them had had about 50 to 65 starts on PET-MAD, where later ones have 112."], "first_starts_that_became_something_else_on_PET-MAD": {"cyclo[C(O)CH(C(CH3)(O))OCH]*": 1}, "formation_energy_eV": {"reaction": "5 CH4(g) + 3 H2O(g) → CH3C(O)CHC(O)CHO* + 10.5 H2(g)", "rev-vdW-DF2": 6.81, "r²SCAN+rVV10": 7.07, "optB88-vdW": 6.56, "RPBE": 9.46, "range": "2.90 eV, 39% of their mean size (0.51 eV without RPBE)", "signs": "agree"}, "in_rev-vdW-DF2": {"bonded": "O to 1 Cu (×2); C to 1 Cu (×3); O to 2 Cu", "bonds_to_the_slab_Å": {"O6–Cu(s)": [2.04], "C7–Cu(s)": [2.27], "C9–Cu(s)": [2.16], "O10–Cu(s)": [2.07, 2.09], "C11–Cu(s)": [2.34], "O13–Cu(s)": [1.99]}, "own_bonds_Å": {"C1–C5": 1.51, "C5–O6": 1.28, "C5–C7": 1.43, "C7–C9": 1.46, "C9–O10": 1.34, "C9–C11": 1.45, "C11–O13": 1.3}, "bader_charge_e": -1.28, "bader_charges_e": {"C1": 0.01, "C5": 0.76, "O6": -1.13, "C7": -0.14, "C9": 0.52, "O10": -1.08, "C11": 0.67, "O13": -1.09}, "work_function_eV": {"clean": 5.02, "with_it": 4.69}, "d_band_centre_of_the_bonded_atoms_when_clean_eV": -2.44, "largest_move_of_a_slab_atom_Å": 0.15, "wavenumbers_cm-1": "59 82 90 99 151 168 201 218 233 261 309 359 370 413 531 558 565 684 781 824 857 936 977 988 1136 1191 1209 1244 1341 1366 1371 1407 1421 1431 2932 2955 2989 3033 3052", "poses_and_their_eV_above_it_on_the_structures_mesh": [["O to 1 Cu (×2); C to 1 Cu (×3); O to 2 Cu", 0.0], ["O to 2 Cu (×2); C to 1 Cu; O to 1 Cu", 0.03], ["O to 1 Cu (×2); C to 1 Cu (×2); O to 2 Cu", 0.04], ["O to 2 Cu; O to 3 Cu; O to 1 Cu", 0.07], ["O to 1 Cu (×3); C to 1 Cu (×3)", 0.09]], "structure_Å": "C1 0.00 0.00 3.25; H2 1.00 -0.12 2.81; H3 -0.50 -0.98 3.31; H4 0.14 0.39 4.27; C5 -0.79 1.01 2.47; O6 -0.19 2.08 2.10; C7 -2.18 0.78 2.22; H8 -2.60 -0.15 2.63; C9 -3.18 1.80 1.92; O10 -4.41 1.37 1.61; C11 -2.97 3.22 2.09; H12 -2.00 3.53 2.52; O13 -3.93 4.09 1.99; Cu(s) -0.20 2.42 0.09; Cu(s) -1.60 0.12 0.12; Cu(s) -2.73 2.42 -0.09; Cu(s) -4.20 0.07 0.01; Cu(s) -5.43 2.36 0.08; Cu(s) -4.14 4.62 0.08"}, "run_times": ["a search for a fragment's poses with the learned potential PET-MAD (77 atoms): 1,027 s on 16 vCPUs (Intel Xeon).", "relaxations with a learned potential, and not DFT (77 atoms): 29 s on one shared H100.", "rev-vdW-DF2 relaxation of a slab, 6 runs (64 to 77 atoms): 33 to 517 s each on 16 vCPUs (AMD EPYC, Intel Xeon).", "rev-vdW-DF2 single point on a slab, with a search for lower electronic states, 4 runs (64 to 77 atoms): 22 to 1,254 s each on 16 vCPUs (AMD EPYC, Intel Xeon).", "r²SCAN+rVV10 single point on a slab, with a search for lower electronic states, 2 runs (64 to 77 atoms): 210 to 707 s each on 16 vCPUs (AMD EPYC, Intel Xeon).", "optB88-vdW single point on a slab, with a search for lower electronic states, 2 runs (64 to 77 atoms): 73 to 104 s each on 16 vCPUs (AMD EPYC, Intel Xeon).", "RPBE single point on a slab, with a search for lower electronic states, 2 runs (64 to 77 atoms): 50 to 66 s each on 16 vCPUs (AMD EPYC).", "rev-vdW-DF2 force constants of an adsorbate by finite differences in the DFT code, 3 runs (77 atoms): 473 to 657 s each on 16 vCPUs (AMD EPYC, Intel Xeon)."]}